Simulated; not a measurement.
{"formula": "La4PtAl", "space_group": "P2_1/m", "property": "optical response and colour of a metal", "method": {"name": "r²SCAN", "program": "dft", "known_error": "In our tests on 21 metals, its reflectance near 633 nm missed the measured one by 4 percentage points in the median, but by 19 to 28 in copper, TiN and AuAl₂, and in an earlier test by 38 in VN."}, "notes": ["The spectrum is that of independent particles, without local fields or spin–orbit coupling. The free electrons' damping isn't calculated, but taken as 0.1 eV. The transitions between bands are smeared by 0.1 eV, and their lifetimes, which would smooth peaks and dips, are left out.", "A reflectance is a flat surface's at normal incidence, and the colour is that of its mirror reflection in daylight. They and ε are means over polarisations. The film is free-standing and has that mean ε, and the sunlight is AM1.5G. The sphere is far smaller than the wavelength, and a value for a range is a mean over photon energy.", "r²SCAN misplaces the f levels of La, so the transitions from or to them are unreliable.", "The lowest plasmon is taken as the first energy at which ε₁ rises through zero with an ε₂ under 2, or under 5 if that zero is sharp. The strongest peak of energy loss can lie far higher. Over 8 eV ε₁ often grazes zero, so the plasmon can be many eV wide, and another zero could have counted. Its energy hasn't been tested against measurement."], "structure": {"cell": {"a": 5.546, "b": 7.376, "c": 8.788, "beta": 98.73}, "sites": [["La", "2e", 0.1679, 0.25, 0.0485], ["La", "2e", 0.7843, 0.25, 0.6207], ["La", "4f", 0.3258, 0.5225, 0.734], ["Pt", "2e", 0.6634, 0.25, 0.9399], ["Al", "2e", 0.2337, 0.25, 0.4183]], "relaxed_in": "r²SCAN", "starting_structure": "a calculated one from the Alexandria database"}, "values": {"unscreened_plasma_energy_of_free_electrons_eV": 2.55, "least_unscreened_plasma_energy_over_polarisations_eV": 2.38, "polarisation_of_plasmon_and_onset": "in the direction in which the crystal conducts best", "lowest_plasmon_eV": 11.4, "interband_onset_eV": null, "reflectance_percent": {"450 nm": 57, "550 nm": 65, "633 nm": 65, "650 nm": 65}, "permittivity_at_633_nm": {"ε1": -9.4, "ε2": 23}, "interband_ε2": {"0.5 eV": 79, "0.75 eV": 59, "1 eV": 42, "1.25 eV": 35, "1.5 eV": 32, "2 eV": 22, "3 eV": 8.7, "5 eV": 6.6}, "plasmonic_quality_−ε1/ε2_at_633_nm": 0.41, "colour_CIELAB": {"L*": 84, "a*": -2, "b*": 6, "C*": 7}, "sunlight_absorbed_by_an_opaque_piece_percent": 36, "daylight_through_a_10_nm_film_percent": 23, "width_of_hyperbolic_range_eV": 0.0, "absorption_of_a_small_sphere_in_water_um2_per_um3": {"400 to 700 nm": 20, "700 to 1350 nm": 4.3}, "mean_interband_ε2_from_800_to_2500_nm": 47}, "ground_state": {"method": "r²SCAN", "program": "dft", "energy_above_hull_meV_per_atom": 78, "magnetic_order": "none"}, "notes_on_the_results": {"notes": ["The free electrons' plasma energy is 2.55 eV (2.8 nearly perpendicular to the bc plane, 2.5 at 6° from c and 2.4 along b). The plasmon is given for light polarised in the direction in which the crystal conducts best. That polarisation's ε₁ first rises through zero at 1.15 eV, but with an ε₂ of 35 that is too damped to count as a plasmon. The lowest zero that is sharp, or has little loss, is the plasmon at 11.40 eV.", "For light polarised in the direction in which the crystal conducts best, the ε₂ of the transitions between bands is already over 1 at 0.3 eV, the lowest energy that is looked at, so no onset is given. A clear window, in which it stays under 1 just above the plasmon, is looked for only where the plasmon lies under 5 eV.", "At 633 nm, depending on the polarisation, the reflectance runs from 64 to 66%, a contrast of 3 points by the unrounded values.", "The absorption of a small sphere of it in water has no strong, clear peak between 0.5 and 5 eV, but rises to 81 μm² per μm³ by 5 eV. The sphere's plasmon needs ε₁ near −3.5 and a small ε₂.", "From 1.16 eV to 1.30 eV, ε₁ is negative for one polarisation and positive for another, and that is the widest of several such stretches. But to count as hyperbolic it has to be larger in size than ε₂ in both, and no such range is 0.05 eV wide. Within that stretch it comes nearest at 1.24 eV, where ε is −9.7 + 37i at 4° from c and 0.64 + 36i nearly perpendicular to the bc plane."]}, "run_times": {"this_property": ["r²SCAN single point with independent-particle optics (12 atoms, 180 k-points, 268 bands, k·p interpolation between the k-points): 1.9 min on 16 vCPUs (Intel Xeon)."]}}